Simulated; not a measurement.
{"material": "Hf0.25Zr0.75O2 with Ca on 3.12% of the cation sites and compensating vacancies on 1.56% of the O sites, stress-free", "wanted": "its permittivity, stiffness and piezoelectric constants", "series": ["Fluorite oxides with 1 Ca on cation sites and 1 anion vacancy, in a cell of 32 formula units, stress-free: the host changes", "Hf0.25Zr0.75O2 with 1 X on cation sites and 1 anion vacancy, in a cell of 32 formula units, stress-free: the element X changes", "Hf0.25Zr0.75O2 with n Ca on cation sites and n anion vacancies, in a cell of 32 formula units, stress-free: the number n changes"], "method": "Plane-wave PAW DFT in our DFT code, at 0 K, in a neutral periodic cell of 32 formula units, Zr24Hf7CaO63, with a smooth cutoff centred at 570 eV (510 in HSE06). Structures were searched with the learned potential PET-MAD, and relaxed on the forces of r²SCAN+rVV10. The cations are in one fixed quasi-random arrangement. Vacancies and guest anions are on the lowest sites that a search of each stress-free phase found. The search for the tetragonal phase leans against forms in which Hf and Zr lose their eighth bond, so such a form can lie lower. The cell's edges are relaxed and its angles held, but for the monoclinic one. Values in r²SCAN, PBEsol, LDA and HSE06 are each relaxed again in that functional, on its own lattice. Gaps are between the last filled and the first empty level on four k-points that include Γ, after a search for lower electronic states. Optical permittivities and Born charges are by perturbation theory, on k-points that our DFT code refines. The ions' harmonic response, the stiffness and the Berry phases are by finite differences on the k-point (¼, ¼, ¼), and in HSE06 on those four points.", "definitions": "Permittivities are relative and at fixed strain, stiffnesses are at fixed field, and piezoelectric constants are the proper ones. All are those of one domain, with no part from moving walls, hopping defects or a change of phase. Axes 1, 2 and 3 are x, y and z, which lie along or near each cell's a, b and c. In the polar phase a is the long axis, and c points along the polarisation as counted from the fluorite structure. The tetragonal phase has a cell like the fluorite's, and its fourfold axis is that of its largest shift, which is usually a. d33f is along c, with the plane across it clamped. A mean is a third of the trace. The effective polar frequency is that at which one vibration with all the Born charges' strength would give the ions' part of the permittivity. The shifts are means along axis 3, for a field or a strain along it, and linearity is tested only there. Coordinations are Hoppe's effective ones.", "known_errors": ["Mean errors of r²SCAN+rVV10 against measurements at room temperature, with marks that were set beforehand: monoclinic and polar fluorites' static permittivity, 17% on 4 values (mark 25%); bulk yttria-stabilised zirconia's static permittivity, 21% on 4 values (mark 20%) and 44% on 1 change with doping, which misses; doped tetragonal and cubic films' static permittivity, 41% on 6 values (mark 25%), which misses; yttria-stabilised zirconia's optical permittivity, 9% on 1 value (mark 10%).", "For HfO2 and its alloys alone, the sizes were off by these amounts: static permittivity −31 to +145% (8 values).", "For ZrO2 and its alloys alone, the sizes were off by these amounts: static permittivity −11 to +27% (6 values); optical permittivity +9% (1 value).", "Laboratories differ by up to about half on these permittivities. Stiffnesses, piezoelectric constants, strained films and uncompensated vacancies weren't checked against measurements.", "Against denser k-meshes, in one or two doped cells, the semilocal permittivities, stiffnesses and e33 moved by 0.2% at most, and the shears' e by under 2%, but the one k-point splits tetragonal HfO2's two equal principal values by up to 6%.", "In 16 polar cells VASP, along our DFT code's patterns of shifts, differed on average by 2.9% in the ions' part of ε33, 3.7% in e33 and 0.6% in C33.", "In 3 doped hafnias, the standard deviation between two or three quasi-random arrangements was 0 to 2% in the monoclinic phase's mean static permittivity, 1 to 5% in the polar one's, 18 to 39% in the tetragonal one's and 7 to 43% in e33.", "In 5 doped zirconias, the standard deviation between two or three quasi-random arrangements was 0 to 1% in the monoclinic phase's mean static permittivity, 1 to 10% in the polar one's, 2 to 7% in the tetragonal one's and 3 to 32% in e33."], "phases": {"polar orthorhombic (Pca2₁)": {"mean_static_permittivity": {"r²SCAN+rVV10": 24.1, "r²SCAN": 24.9, "PBEsol": 25.4, "LDA": 23.9, "HSE06": 23.9}, "static_permittivity_11_22_33": {"r²SCAN+rVV10": [20.7, 25.3, 26.3], "r²SCAN": [21.2, 26.3, 27.1], "PBEsol": [21.9, 27.2, 27.1], "LDA": [20.6, 25.4, 25.7], "HSE06": [20.4, 25.2, 26.1]}, "mean_optical_permittivity": {"r²SCAN+rVV10": 4.92, "r²SCAN": 4.89, "PBEsol": 5.35, "LDA": 5.35, "HSE06": 4.56}, "e33_C_per_m2": {"r²SCAN+rVV10": -1.46, "r²SCAN": -1.27, "PBEsol": -1.34, "LDA": -1.57, "HSE06": -1.19}, "e31_C_per_m2": {"r²SCAN+rVV10": -1.33, "r²SCAN": -1.59, "PBEsol": -1.25, "LDA": -0.87, "HSE06": -1.65}, "e32_C_per_m2": {"r²SCAN+rVV10": -1.75, "r²SCAN": -1.73, "PBEsol": -1.64, "LDA": -1.6, "HSE06": -1.63}, "e15_C_per_m2": {"r²SCAN+rVV10": -0.2, "r²SCAN": -0.25, "PBEsol": -0.2, "LDA": -0.12, "HSE06": -0.27}, "e24_C_per_m2": {"r²SCAN+rVV10": 0.67, "r²SCAN": 0.66, "PBEsol": 0.71, "LDA": 0.73, "HSE06": 0.57}, "d33_pm_per_V": {"r²SCAN+rVV10": -2.3, "r²SCAN": -1.5, "PBEsol": -2.1, "LDA": -3.1, "HSE06": -1.3}, "d31_pm_per_V": {"r²SCAN+rVV10": -1.6, "r²SCAN": -2.9, "PBEsol": -1.6, "LDA": 0.2, "HSE06": -3.4}, "d32_pm_per_V": {"r²SCAN+rVV10": -3.3, "r²SCAN": -3.0, "PBEsol": -3.2, "LDA": -3.2, "HSE06": -2.6}, "d15_pm_per_V": {"r²SCAN+rVV10": -2.4, "r²SCAN": -3.3, "PBEsol": -2.6, "LDA": -1.3, "HSE06": -3.6}, "d24_pm_per_V": {"r²SCAN+rVV10": 7.8, "r²SCAN": 7.9, "PBEsol": 8.9, "LDA": 8.8, "HSE06": 6.7}, "d33f_pm_per_V": {"r²SCAN+rVV10": -3.88, "r²SCAN": -3.35, "PBEsol": -3.7, "LDA": -4.17, "HSE06": -3.03}, "C11_C22_C33_GPa": {"r²SCAN+rVV10": [370, 379, 376], "r²SCAN": [349, 379, 379], "PBEsol": [357, 366, 364], "LDA": [391, 385, 376], "HSE06": [346, 392, 392]}, "C23_C13_C12_GPa": {"r²SCAN+rVV10": [126, 115, 147], "r²SCAN": [126, 106, 136], "PBEsol": [125, 115, 144], "LDA": [133, 132, 164], "HSE06": [129, 103, 135]}, "C44_C55_C66_GPa": {"r²SCAN+rVV10": [85, 83, 117], "r²SCAN": [83, 77, 112], "PBEsol": [79, 78, 111], "LDA": [84, 86, 120], "HSE06": [86, 76, 113]}, "Hill_bulk_and_shear_moduli_GPa": {"r²SCAN+rVV10": [211, 104], "r²SCAN": [204, 102], "PBEsol": [206, 99], "LDA": [223, 104], "HSE06": [207, 103]}, "gap_eV": {"r²SCAN+rVV10": 3.89, "r²SCAN": 3.97, "PBEsol": 3.51, "LDA": 3.47, "HSE06": 5.11}, "lattice_constants_A": {"r²SCAN+rVV10": [5.264, 5.055, 5.093], "r²SCAN": [5.28, 5.066, 5.108], "PBEsol": [5.253, 5.047, 5.084], "LDA": [5.207, 5.011, 5.043], "HSE06": [5.265, 5.056, 5.097]}, "what_explains_them_in_r²SCAN+rVV10": {"volume_per_cation_site_A3": 33.88, "density_g_per_cm3": 6.872, "by_element": {"Ca": {"coordination": 5.9, "bond_A": 2.3, "bader_charge_e": 1.58, "mean_born_charge_e": 2.55, "shift_against_O_pm_per_MV_per_cm": 1.01, "shift_against_O_pm_per_percent_of_strain": -1.99}, "Zr": {"coordination": 6.6, "bond_A": 2.142, "bader_charge_e": 2.69, "mean_born_charge_e": 5.32, "shift_against_O_pm_per_MV_per_cm": 0.92, "shift_against_O_pm_per_percent_of_strain": -1.1}, "Hf": {"coordination": 6.8, "bond_A": 2.133, "bader_charge_e": 2.73, "mean_born_charge_e": 5.27, "shift_against_O_pm_per_MV_per_cm": 0.83, "shift_against_O_pm_per_percent_of_strain": -1.05}, "O": {"coordination": 3.4, "bond_A": 2.141, "bader_charge_e": -1.35, "mean_born_charge_e": -2.65}}, "largest_shear_stress_that_the_held_shape_leaves_GPa": 0.3, "anions'_mean_polar_shift_A": 0.276, "vacancies'_and_guest_anions'_sites": [{"what": "anion vacancy", "bonded_sites": ["Ca", "Zr", "Zr"], "nearest_dopant_A": 2.0}], "effective_polar_frequency_per_cm": 303, "ions'_part_of_the_permittivity_33": {"linear": 21.5, "between fields of ±1 MV/cm": 21.5}, "with_the_ions_clamped": {"e33_C_per_m2": 0.6, "C33_GPa": 421}, "ions'_part_of_e33_C_per_m2": {"linear": -2.06, "between strains of ±0.5%": -2.07}}}, "tetragonal (P4₂/nmc)": {"mean_static_permittivity": {"r²SCAN+rVV10": 49.6, "r²SCAN": 58.4, "PBEsol": 53.2, "LDA": 40.5, "HSE06": 55.4}, "static_permittivity's_principal_values": {"r²SCAN+rVV10": [19.9, 60.4, 68.4], "r²SCAN": [19.9, 73.9, 81.4], "PBEsol": [21.2, 64.7, 73.7], "LDA": [21.5, 47.9, 52.0], "HSE06": [20.1, 68.7, 77.4]}, "mean_optical_permittivity": {"r²SCAN+rVV10": 4.97, "r²SCAN": 4.94, "PBEsol": 5.42, "LDA": 5.44, "HSE06": 4.62}, "Hill_bulk_and_shear_moduli_GPa": {"r²SCAN+rVV10": [190, 73]}, "gap_eV": {"r²SCAN+rVV10": 4.4, "r²SCAN": 4.44, "PBEsol": 3.95, "LDA": 3.91, "HSE06": 5.58}, "lattice_constants_A": {"r²SCAN+rVV10": [5.184, 5.083, 5.084], "r²SCAN": [5.209, 5.095, 5.096], "PBEsol": [5.166, 5.073, 5.074], "LDA": [5.101, 5.033, 5.034], "HSE06": [5.188, 5.082, 5.082]}, "share_of_Hf_and_Zr_with_eight_bonds_of_those_that_vacancies_allow": {"r²SCAN+rVV10": 1.0, "r²SCAN": 1.0, "PBEsol": 1.0, "LDA": 1.0, "HSE06": 1.0}, "what_explains_them_in_r²SCAN+rVV10": {"volume_per_cation_site_A3": 33.5, "density_g_per_cm3": 6.951, "by_element": {"Ca": {"coordination": 6.7, "bond_A": 2.322, "bader_charge_e": 1.58, "mean_born_charge_e": 2.54, "shift_against_O_pm_per_MV_per_cm": 2.29}, "Zr": {"coordination": 6.7, "bond_A": 2.155, "bader_charge_e": 2.7, "mean_born_charge_e": 5.4, "shift_against_O_pm_per_MV_per_cm": 2.49}, "Hf": {"coordination": 6.6, "bond_A": 2.136, "bader_charge_e": 2.73, "mean_born_charge_e": 5.3, "shift_against_O_pm_per_MV_per_cm": 2.46}, "O": {"coordination": 3.4, "bond_A": 2.154, "bader_charge_e": -1.36, "mean_born_charge_e": -2.69}}, "largest_shear_stress_that_the_held_shape_leaves_GPa": 0.5, "anions'_mean_tetragonal_shift_along_a_b_c_A": [0.25, 0.01, 0.01], "vacancies'_and_guest_anions'_sites": [{"what": "anion vacancy", "bonded_sites": ["Ca", "Hf", "Zr", "Zr"], "nearest_dopant_A": 2.1}], "effective_polar_frequency_per_cm": 200, "ions'_part_of_the_permittivity_33": {"linear": 61.7, "between fields of ±1 MV/cm": 61.1}}}, "monoclinic (P2₁/c)": {"mean_static_permittivity": {"r²SCAN+rVV10": 18.9, "r²SCAN": 19.3, "PBEsol": 19.9, "LDA": 18.7, "HSE06": 18.6}, "static_permittivity's_principal_values": {"r²SCAN+rVV10": [15.7, 19.9, 21.3], "r²SCAN": [16.1, 20.3, 21.7], "PBEsol": [16.5, 20.8, 22.4], "LDA": [15.5, 19.6, 21.2], "HSE06": [15.8, 19.4, 20.7]}, "mean_optical_permittivity": {"r²SCAN+rVV10": 4.75, "r²SCAN": 4.72, "PBEsol": 5.14, "LDA": 5.15, "HSE06": 4.39}, "Hill_bulk_and_shear_moduli_GPa": {"r²SCAN+rVV10": [180, 91]}, "gap_eV": {"r²SCAN+rVV10": 4.06, "r²SCAN": 4.13, "PBEsol": 3.63, "LDA": 3.59, "HSE06": 5.28}, "lattice_constants_A": {"r²SCAN+rVV10": [5.303, 5.135, 5.219], "r²SCAN": [5.332, 5.156, 5.218], "PBEsol": [5.304, 5.134, 5.203], "LDA": [5.248, 5.088, 5.174], "HSE06": [5.325, 5.154, 5.198]}, "what_explains_them_in_r²SCAN+rVV10": {"angles_deg": [90.0, 90.0, 99.3], "volume_per_cation_site_A3": 35.06, "density_g_per_cm3": 6.641, "by_element": {"Ca": {"coordination": 5.9, "bond_A": 2.272, "bader_charge_e": 1.57, "mean_born_charge_e": 2.55, "shift_against_O_pm_per_MV_per_cm": 0.5}, "Zr": {"coordination": 6.6, "bond_A": 2.138, "bader_charge_e": 2.68, "mean_born_charge_e": 5.24, "shift_against_O_pm_per_MV_per_cm": 0.56}, "Hf": {"coordination": 6.7, "bond_A": 2.13, "bader_charge_e": 2.72, "mean_born_charge_e": 5.2, "shift_against_O_pm_per_MV_per_cm": 0.54}, "O": {"coordination": 3.4, "bond_A": 2.139, "bader_charge_e": -1.35, "mean_born_charge_e": -2.62}}, "vacancies'_and_guest_anions'_sites": [{"what": "anion vacancy", "bonded_sites": ["Ca", "Zr", "Zr"], "nearest_dopant_A": 2.1}], "effective_polar_frequency_per_cm": 346, "ions'_part_of_the_permittivity_33": {"linear": 15.0, "between fields of ±1 MV/cm": 15.0}}}}, "changes": {"from": "Hf0.25Zr0.75O2, stress-free", "the polar phase's mean static permittivity": {"r²SCAN+rVV10": 0.2, "r²SCAN": 0.2, "PBEsol": 0.1, "LDA": 0.3, "HSE06": 0.2, "methods_agree_on_the_sign": "too close to tell"}, "the polar phase's e33, in C/m²": {"r²SCAN+rVV10": 0.13, "r²SCAN": 0.16, "PBEsol": 0.16, "LDA": 0.12, "HSE06": 0.19, "methods_agree_on_the_sign": "yes"}, "the polar phase's d33 with its plane clamped, in pm/V": {"r²SCAN+rVV10": 0.27, "r²SCAN": 0.34, "PBEsol": 0.35, "LDA": 0.28, "HSE06": 0.4, "methods_agree_on_the_sign": "yes"}, "the tetragonal phase's mean static permittivity": {"r²SCAN+rVV10": -3.9, "r²SCAN": -6.8, "PBEsol": -3.4, "LDA": -2.3, "HSE06": -1.5, "methods_agree_on_the_sign": "yes"}, "the monoclinic phase's mean static permittivity": {"r²SCAN+rVV10": -0.2, "r²SCAN": -0.2, "PBEsol": -0.1, "LDA": -0.3, "HSE06": -0.1, "methods_agree_on_the_sign": "too close to tell"}}, "r²SCAN+rVV10_structure_of_the_polar_phase": {"cell_A": [[10.527, 0.0, 0.0], [0.0, 10.11, 0.0], [0.0, 0.0, 10.187]], "fractional_positions": {"Ca": "0.9878 0.9912 0.9949", "Zr": "0.9830 0.9909 0.5019; 0.0139 0.7592 0.7530; 0.9852 0.4875 0.9979; 0.9823 0.4955 0.5031; 0.0139 0.2586 0.7464; 0.0092 0.2659 0.2672; 0.7665 0.9904 0.7496; 0.7675 0.9903 0.2487; 0.7370 0.7600 0.0019; 0.7338 0.7597 0.5004; 0.7641 0.4905 0.7517; 0.7645 0.4938 0.2482; 0.7333 0.2557 0.0013; 0.4832 0.9885 0.0017; 0.4829 0.9896 0.5011; 0.4839 0.4926 0.4981; 0.5168 0.2579 0.7486; 0.5148 0.2573 0.2504; 0.2631 0.9861 0.7548; 0.2327 0.7586 0.5003; 0.2650 0.4949 0.7468; 0.2647 0.4924 0.2453; 0.2524 0.2613 0.9888; 0.2362 0.2568 0.4980", "Hf": "0.0146 0.7597 0.2492; 0.7305 0.2570 0.4994; 0.5170 0.7583 0.7508; 0.5157 0.7594 0.2504; 0.4883 0.4954 0.9982; 0.2630 0.9876 0.2532; 0.2332 0.7577 0.0009", "O": "0.8632 0.8506 0.8703; 0.8826 0.8543 0.6236; 0.8670 0.8563 0.3764; 0.8757 0.8430 0.1303; 0.9342 0.5857 0.8196; 0.8149 0.5908 0.5710; 0.9315 0.5907 0.3211; 0.8151 0.5841 0.0651; 0.8663 0.3515 0.8756; 0.8814 0.3556 0.6238; 0.8633 0.3564 0.3777; 0.8891 0.3538 0.1272; 0.9283 0.0919 0.7986; 0.8121 0.0876 0.5607; 0.9360 0.0889 0.3161; 0.8174 0.0983 0.0785; 0.6139 0.8939 0.8761; 0.6317 0.8929 0.6252; 0.6143 0.8927 0.3750; 0.6310 0.8954 0.1256; 0.6815 0.6587 0.8191; 0.5646 0.6596 0.5704; 0.6808 0.6592 0.3199; 0.5665 0.6597 0.0731; 0.6155 0.3948 0.8739; 0.6337 0.3927 0.6240; 0.6148 0.3933 0.3744; 0.6354 0.3929 0.1239; 0.6788 0.1573 0.8219; 0.5653 0.1584 0.5707; 0.6814 0.1593 0.3212; 0.5608 0.1587 0.0704; 0.3684 0.8525 0.8770; 0.3825 0.8551 0.6276; 0.3658 0.8541 0.3757; 0.3834 0.8550 0.1264; 0.4342 0.5918 0.8200; 0.3160 0.5906 0.5689; 0.4305 0.5904 0.3167; 0.3156 0.5857 0.0659; 0.3708 0.3601 0.8689; 0.3849 0.3552 0.6205; 0.3631 0.3565 0.3695; 0.3901 0.3586 0.1198; 0.4238 0.0963 0.8285; 0.3147 0.0903 0.5745; 0.4291 0.0901 0.3220; 0.3010 0.0885 0.0743; 0.1248 0.8827 0.8717; 0.1315 0.8952 0.6247; 0.1151 0.8929 0.3760; 0.1384 0.8838 0.1312; 0.1815 0.6537 0.8243; 0.0668 0.6593 0.5734; 0.1821 0.6571 0.3222; 0.0706 0.6479 0.0776; 0.1203 0.3912 0.8747; 0.1350 0.3928 0.6235; 0.1149 0.3982 0.3754; 0.1335 0.3572 0.1222; 0.1709 0.1498 0.8368; 0.0655 0.1632 0.5641; 0.1781 0.1570 0.3173"}}, "run_times": ["one phase's search with PET-MAD, and its r²SCAN+rVV10 relaxations in our DFT code, 6 runs (95 atoms): 666 to 2,525 s each on 8 vCPUs (Intel Xeon).", "r²SCAN+rVV10 relaxations and responses to fields and strains, for 3 phases, in our DFT code (95 atoms): 3,276 s on 16 vCPUs (AMD EPYC).", "the phases relaxed again in r²SCAN, in our DFT code, with steps from PET-MAD (95 atoms): 349 s on 8 vCPUs (Intel Xeon).", "r²SCAN relaxations and responses to fields and strains, for 3 phases, in our DFT code (95 atoms): 1,318 s on 16 vCPUs (AMD EPYC).", "the phases relaxed again in PBEsol, in our DFT code, with steps from PET-MAD (95 atoms): 118 s on 8 vCPUs (AMD EPYC).", "PBEsol relaxations and responses to fields and strains, for 3 phases, in our DFT code (95 atoms): 1,035 s on 16 vCPUs (AMD EPYC).", "the phases relaxed again in LDA, in our DFT code, with steps from PET-MAD (95 atoms): 123 s on 8 vCPUs (AMD EPYC).", "LDA relaxations and responses to fields and strains, for 3 phases, in our DFT code (95 atoms): 932 s on 16 vCPUs (Intel Xeon).", "HSE06 relaxations and responses to fields and strains, for 3 phases, in our DFT code (95 atoms): 16,518 s on 16 vCPUs (Intel Xeon)."]}